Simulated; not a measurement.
{"formula": "BiMg2VO6", "space_group": "Cmcm", "property": "point defect", "of": {"defect": "O vacancy", "site": ["O", "8e", 0.1693, 0, 0]}, "method": {"name": "r²SCAN supercell at one k-point, searched from several starting structures in PBEsol, corrected for its size, and set against HSE06's band edges", "program": "VASP 6.6.1, with our DFT code for the band edges and the permittivity, and pydefect 0.10.1 for the correction", "known_error": "Seven anion vacancies' levels were 0.6 eV from measured ones on average; formation energies were 0.5 eV off for Schottky and Frenkel pairs, nearly all in halides, and a like calculation of neutral oxygen vacancies was 0.8 eV off."}, "notes": ["The band edges are HSE06's, by our DFT code, 4.7 eV apart. Aligned by the mean electrostatic potential, HSE06's valence-band top lies 0.64 eV below r²SCAN's, and its conduction-band bottom 0.36 eV above r²SCAN's, whose gap is 3.69 eV with the supercell's settings. These values leave out spin–orbit coupling, which narrows the ground state's gap by 0.31 eV. Unless it is said below, a deep level stays put while those edges move, so its depth changes by that edge's shift.", "The remaining notes are on the crystal's structure and ground state.", "With spin–orbit coupling a gap in r²SCAN is usually too narrow, so it needn't be nearer the real one than the gap without."], "caution": "Some of these results are doubtful; see the notes after them.", "values": {"stable_charges": null, "transition_levels": null, "formation_energy_with_fermi_level_at_valence_band_top_eV": null, "formation_energy_with_fermi_level_in_mid_gap_eV": null}, "structure": {"cell": {"a": 7.909, "b": 12.312, "c": 5.448}, "sites": [["Bi", "4c", 0, 0.0921, 0.25], ["Mg", "8g", 0.1918, 0.4114, 0.25], ["V", "4c", 0, 0.6981, 0.25], ["O", "8e", 0.1693, 0, 0], ["O", "8f", 0, 0.3838, 0.0084], ["O", "8g", 0.1744, 0.7761, 0.25]], "relaxed_in": "r²SCAN", "starting_structure": "a calculated one from the Materials Project"}, "ground_state": {"method": "r²SCAN", "program": "our DFT code", "energy_above_hull_meV_per_atom": 6, "magnetic_order": "none"}, "notes_on_the_results": {"notes": ["Charges from +2 to 0 were calculated, in a supercell of 80 atoms whose images lie 9.6 Å apart. There, at one mean-value k-point, away from Γ, VASP relaxed eight defect structures with PBEsol, and then, with r²SCAN, the best at each charge that the defect held. A relaxation stops, often at its first step in the second functional, once it is predicted to gain under 4 meV more in the first or 8 meV in the second, and that gain is counted. One that runs out of steps may have up to 50 meV left. The size correction (after Kumagai and Oba) uses a static permittivity of 7.5 to 16.7 by axis. Of two sites it is on the one that is lowest at a charge of +2, by 2.09 eV in PBEsol. Its other charges were started only there, and on another site its levels may differ.", "The defect's levels aren't settled, since the perfect crystal itself gains by the distortion that the defect sets off.", "What follows is what came out all the same, and none of it is settled. Started from the distortion around one of the defect's states, the perfect supercell falls by 0.32 eV in PBEsol, and each state's energy may hold a gain of that kind. As the Fermi level rises through the gap, the defect's charge goes from +2 to +1, then 0. (+2/+1) lies 2.73 eV above the valence-band top and 1.96 eV below the conduction-band bottom. (+1/0) lies 2.81 eV above the valence-band top and 1.87 eV below the conduction-band bottom.", "At a charge of +2, its 2 nearest Mg (at first 2.06 Å away) move about 0.2 Å outwards, and its 2 nearest Bi (at first 2.22 Å away) move about 0.45 Å outwards. At a charge of +1, with one unpaired electron and 55% of the atoms' spin on one Bi, its 2 nearest Mg (at first 2.06 Å away) move about 0.3 Å outwards, and its 2 nearest Bi (at first 2.22 Å away) move by up to 0.3 Å outwards and 0.2 Å inwards. At a charge of 0, its 2 nearest Mg (at first 2.06 Å away) move about 0.3 Å outwards, and its 2 nearest Bi (at first 2.22 Å away) move about 0.2 Å inwards.", "Formation energy, not settled: 1.31 eV with the Fermi level in mid-gap (−3.38 eV at the valence-band top and 2.17 eV at the conduction-band bottom), under the conditions of growth that favour the defect most, with a chemical potential, counted from the element at 0 K, of −2.29 eV for O, in equilibrium with elemental Bi, solid MgO from the Materials Project, solid BiMgVO₅ from the Materials Project and solid Mg₃V₂O₈ from the Materials Project. Under the conditions that favour it least, it costs 1.19 eV more. Where the energy is below zero, the defect would form until it had moved the Fermi level. These energies put the crystal 6 meV per atom above its competing phases of other formulas, which is within the functional's error, so it is taken as level with them, which narrows the chemical potentials' range or fixes them.", "At a charge of +1 the defect can capture a hole from the valence-band top, which frees 2.73 eV. Its luminescence isn't settled, since its levels aren't, so these numbers are only for information. The atoms then move, by 16.2 amu^½ Å in mass-weighted distance, and give 1.17 eV to phonons, so the emission peaks at 1.57 eV. Of that relaxation, 0.44 eV is the correction for the cell's size, mostly for the ions' polarisation beyond it. The motion and its forces are only those within the cell. By the forces that set off that motion, the phonons' mean energy is 46 meV, and so the Huang–Rhys factor is 25. That makes the band 0.55 eV wide at half its height in the cold, and 0.65 eV at 300 K. The two states' parabolas cross 0.53 eV up, which is the classical barrier to capture without light. Any error in HSE06's gap passes into these energies.", "It didn't settle on every site, so a lower one may have been missed. No run was made at a negative charge, since the search stops where PBEsol shows no level of the defect's own for more electrons, so such a state isn't ruled out.", "Another form of this crystal is 1 meV per atom lower, so this one may be unstable to a distortion that this supercell can't hold.", "The remaining notes are on the crystal's structure and ground state.", "Without spin–orbit coupling, a wide gap in r²SCAN of an oxide of Bi is typically within about 10% of the measured edge of absorption."]}, "run_times": {"this_property": ["Our DFT code, r²SCAN single point (20 atoms, 48 k-points): 14 s on 4 vCPUs (AMD EPYC).", "Our DFT code, HSE06 single point with band energies (20 atoms, 36 k-points, bands at 3 k-points): 83 s on 16 vCPUs (AMD EPYC).", "Our DFT code, r²SCAN single point with band energies (20 atoms, 90 k-points, bands at 4 k-points): 16 s on 4 vCPUs (AMD EPYC).", "Our DFT code, r²SCAN DFPT Γ-point phonons, permittivity and Born charges with their ground state (20 atoms, 48 k-points, further k-points of its own for the field's response): 43 s on 16 vCPUs (AMD EPYC).", "pydefect, finite-size charge corrections, 10 runs: 2 to 3 s each on 4 vCPUs, summing to 23 s.", "Its runs, timed or not, include those on the perfect crystal, and any on an element, but not those behind its hull of competing phases."]}}